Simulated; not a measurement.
{"formula": "Y3ZrPt12", "space_group": "P4/mmm", "property": "Bader charges", "method": {"name": "r²SCAN, with Bader's analysis of the density", "program": "our DFT code", "known_error": "In our tests on over 100 crystals, our DFT code's and VASP's mean charges of an element differed by 0.01 e in the median, and by about 0.3 e at most, in perchlorates, where our DFT code's match a calculation with all the electrons."}, "notes": ["Sites are numbered by element in the order of the structure's list, and are given only where an element's atoms differ by 0.05 e or more.", "A Bader charge is not an oxidation state: in a salt it's usually smaller, and in an alloy it also counts how the atoms share the space.", "Our own script averages the atoms' charges, and gives any maximum of the density on a bond between two like atoms of a non-metal or metalloid to those atoms.", "Electrons between the atoms, as in an electride, count as an atom's unless the density has a maximum there.", "The values leave out spin–orbit coupling."], "values": {"mean_charges_e": {"Y": 1.8, "Zr": 1.96, "Pt": -0.61}, "charges_of_unlike_sites_e": {"Pt1": -0.61, "Pt2": -0.57, "Pt3": -0.63, "Pt4": -0.6, "Pt5": -0.62}, "mean_basin_volumes_Å3": {"Y": 12.1, "Zr": 11.4, "Pt": 18.6}}, "structure": {"cell": {"a": 4.076, "c": 16.314}, "sites": [["Y", "1a", 0, 0, 0], ["Y", "2g", 0, 0, 0.2513], ["Zr", "1b", 0, 0, 0.5], ["Pt", "1c", 0.5, 0.5, 0], ["Pt", "1d", 0.5, 0.5, 0.5], ["Pt", "2h", 0.5, 0.5, 0.2536], ["Pt", "4i", 0, 0.5, 0.1264], ["Pt", "4i", 0, 0.5, 0.3807]], "relaxed_in": "r²SCAN", "starting_structure": "a calculated one from the Alexandria database"}, "ground_state": {"method": "r²SCAN", "program": "our DFT code", "energy_above_hull_meV_per_atom": 1, "magnetic_order": "none"}, "run_times": {"this_property": ["Our DFT code, r²SCAN single point with Bader charges (16 atoms, 768 k-points): 24 s on 16 vCPUs (AMD EPYC)."]}}